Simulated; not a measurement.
{"formula": "FeMo6Se8", "space_group": "P1", "property": "magnetic ground state among collinear orders", "method": {"name": "r²SCAN", "program": "dft", "known_error": "On insulators without a U in our tests, it told rightly whether a magnet has a net moment or is an antiferromagnet in 124 of 135, missed measured ordered moments by 0.4 μB on average, and gave an order to 9 of 22 that really have none. Its competing phases and elements may have used any of our builds. Put on one zero, their energies agreed within 0.13 meV per atom in nine of ten, but about one magnetic run in fifty ended in another state."}, "notes": ["The moments are spins alone, and a site's is that within a sphere whose radius is about 0.4 of its atom's shortest bond.", "A label such as Mo1 counts that element's sites, in the structure's order.", "r²SCAN's large moments can open a gap in a chalcogenide or pnictide of Fe, Co or Ni that is really a metal, as FeSe is, though a real gap may also be over twice as wide.", "r²SCAN puts the magnetic metals Cr, Fe and Co too low in energy beside many of their compounds, so this crystal's energy above the hull may be too high."], "caution": "Some of these results are doubtful; see the notes after them.", "values": {"magnetic_order": "antiferromagnetic", "kind_of_order_is_decided_in_this_method": true, "net_moment_μB_per_formula_unit": 0.0, "site_moments_μB": {"Fe": [3.21, -3.21], "Mo1": [0.08, -0.08], "Mo4": [0.08, -0.08], "Mo5": [0.05, -0.05], "Se1": [0.06, -0.06], "Se3": [0.04, -0.04], "Se8": [0.04, -0.04]}, "list_of_orders": [{"order": "the ground state's order (spins opposed in all of the Fe–Fe pairs at 6.81 Å, none at 6.84 Å and all at 6.90 Å)", "energy_meV_per_magnetic_atom": -6.9}, {"order": "spins opposed in none of the Fe–Fe pairs at 6.81 Å, none at 6.84 Å and all at 6.90 Å", "energy_meV_per_magnetic_atom": -1.0}, {"order": "parallel spins", "energy_meV_per_magnetic_atom": 0}, {"order": "spins opposed in all of the Fe–Fe pairs at 6.81 Å, all at 6.84 Å and all at 6.90 Å", "energy_meV_per_magnetic_atom": 0.1}]}, "structure": {"cell": {"a": 6.803, "b": 6.827, "c": 6.912, "alpha": 92.22, "beta": 92.24, "gamma": 94.69}, "sites": [["Fe", "1a", 0, 0, 0], ["Mo", "1a", 0.1038, 0.0653, 0.3643], ["Mo", "1a", 0.2774, 0.7557, 0.4937], ["Mo", "1a", 0.3197, 0.0974, 0.7033], ["Mo", "1a", 0.4033, 0.9306, 0.1725], ["Mo", "1a", 0.4493, 0.2787, 0.3971], ["Mo", "1a", 0.6176, 0.9688, 0.5196], ["Se", "1a", 0.0775, 0.7125, 0.1673], ["Se", "1a", 0.142, 0.385, 0.5722], ["Se", "1a", 0.2626, 0.2576, 0.0616], ["Se", "1a", 0.4834, 0.7863, 0.8128], ["Se", "1a", 0.5843, 0.6473, 0.3105], ["Se", "1a", 0.6495, 0.2993, 0.7138], ["Se", "1a", 0.7441, 0.1383, 0.2049], ["Se", "1a", 0.9772, 0.8782, 0.6648]], "relaxed_in": "r²SCAN", "starting_structure": "a calculated one from the Alexandria database"}, "ground_state": {"method": "r²SCAN", "program": "dft", "energy_above_hull_meV_per_atom": 23}, "notes_on_the_results": {"notes": ["By their coarse meshes of k-points, the list's energies can be several meV off.", "Learned potentials relaxed some other structures of this formula and put them higher, and DFT didn't calculate them, so one may still be lower.", "Spins are opposed in all of the Fe–Fe pairs at 6.80 Å and in none at 6.83 Å. The spins form alternating (1 0 −1) layers, 4.9 Å apart. With its spins parallel, the net moment is 4.00 μB per formula unit, which counts the spin outside the spheres too.", "This is the lowest state found from nine collinear starts. The list's distances and energies, per Fe, are from rougher runs with fewer k-points, on the structure relaxed from parallel spins. With the two compared states relaxed and with the full k-points, this state lies 10.2 meV per Fe below parallel spins. The list leaves out further states, from +1.0 up."]}}